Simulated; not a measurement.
{"formula": "ZnAl2S4", "space_group": "Fd-3m", "property": "effective masses", "method": {"name": "r²SCAN without spin–orbit coupling or phonons, as the bare bands' conductivity masses, averaged over each edge's carriers at 300 K", "program": "The DFT code and BoltzTraP2 26.3.1", "known_error": "In our tests against HSE06 with spin–orbit coupling, r²SCAN's mean masses were 8% off for the electrons of 12 semiconductors and 13% off for the holes of nine, which were mostly too light."}, "notes": ["The distance to the next band is the least at one k-point, among the states within 0.1 eV of the edge.", "Coordinates of k are in the reciprocal axes of the conventional cell.", "The remaining notes are on the crystal's structure and ground state.", "The gap in r²SCAN is typically 20 to 30% too narrow, by our tests."], "caution": "Some of these results are doubtful; see the notes after them.", "values": {"electron_mass_mₑ": 0.44, "electron_density_of_states_mass_mₑ": 0.9, "effective_density_of_conduction_states_at_300_K_per_cm3": 2.2e+19, "conduction_bottom_at": "Γ", "distance_to_the_next_conduction_band_eV": 0.0, "hole_mass_mₑ": 0.74, "hole_density_of_states_mass_mₑ": 5.7, "effective_density_of_valence_states_at_300_K_per_cm3": 3.4e+20, "valence_top_at": "near k = (0.33, 0.33, 0)", "distance_to_the_next_valence_band_eV": 0.0}, "structure": {"origin_choice": 2, "cell": {"a": 10.016}, "sites": [["Zn", "8a", 0.125, 0.125, 0.125], ["Al", "16d", 0.5, 0.5, 0.5], ["S", "32e", 0.2593, 0.2593, 0.2593]], "relaxed_in": "r²SCAN", "starting_structure": "a measured one from the Crystallography Open Database"}, "ground_state": {"method": "r²SCAN", "program": "dft", "energy_above_hull_meV_per_atom": 0, "magnetic_order": "none"}, "notes_on_the_results": {"notes": ["Three bands meet at the conduction bottom.", "With spin–orbit coupling the valence top is at Γ, so the holes' masses may differ from these."]}, "run_times": {"this_property": ["r²SCAN single point with band energies, 2 runs (14 atoms, 4×4×4 k-mesh): 4 s (bands at 1 k-point) and 5 s (bands at 16 k-points) on 4 vCPUs (AMD EPYC).", "r²SCAN single point with band energies, 5 runs (14 atoms, 4×4×4 k-mesh): from 6 s (bands at 84 k-points) to 20 s (bands at 320 k-points) on 16 vCPUs, summing to 54 s.", "BoltzTraP2, band interpolation and Boltzmann transport (14 atoms, 10 bands, 572 irreducible k-points): 12 s on 4 vCPUs (AMD EPYC).", "Together these used 16 vCPU-minutes."]}}